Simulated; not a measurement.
{"formula": "Ba2AgZn3Ga4", "space_group": "P-4m2", "property": "orbital make-up of the electronic states", "method": {"name": "r²SCAN, with Löwdin's projections of the states", "program": "our DFT code", "known_error": "In our tests on 61 crystals, our DFT code and VASP agreed within 0.05 eV on a centre and 1 point on a share nine times in ten, but another choice of orbitals often changes a share by 10 to 60% of itself, and typically moves a centre by 0.1 eV, or by 0.3 for an early metal's d and 0.7 for a metal's p."}, "notes": ["Our DFT code projects the states on free atoms' orbitals, made orthogonal by Löwdin's method, and our own script averages over energy, so counts and shares are approximate.", "A shell's centre is the mean energy of the middle 80% of its filled states, over all its element's atoms, and its marks are the means around their 10% and 90% points. Its count includes its share of the bonds, so a formally empty shell has one too.", "In our tests against measurement (in arXiv:1505.05245 and arXiv:2007.11150), r²SCAN put the d states of Zn and Cd 1.6 to 3.2 eV too high.", "Energies are from the Fermi level, and states are counted down to −12 eV, or −17 for Ba 5p, Zn 3d, Ga 4s and Ga 4p. A shell may have gaps between its marks, so its centre is a mean and needn't be a level. Weight in a distant band can pull a mark far out, and the centre too.", "Densities of states are of both spins, and are converged to about 5%, except beside narrow peaks and in dips. Those at the Fermi level are averaged over about 0.1 eV, so beside a steep edge they take in its tail.", "The rest of the states lies in shells that aren't named, such as most elements' outer s, or in no orbital, as between the atoms. Most metals' empty p shells aren't projected on, so their neighbours' counts and shares take in part of that weight.", "The empty d shell of Ba is projected on for the shares, and not for the counts.", "The d shell of Ba is wide enough to take in part of the neighbours' states, so its weight at the Fermi level can be too high.", "These states are calculated without spin–orbit coupling, which would split Ba 5p."], "structure": {"cell": {"a": 4.551, "c": 10.797}, "sites": [["Ba", "2g", 0, 0.5, 0.2509], ["Ag", "1a", 0, 0, 0], ["Zn", "1b", 0.5, 0.5, 0], ["Zn", "2g", 0, 0.5, 0.6264], ["Ga", "1c", 0.5, 0.5, 0.5], ["Ga", "1d", 0, 0, 0.5], ["Ga", "2g", 0, 0.5, 0.8745]], "relaxed_in": "r²SCAN", "starting_structure": "a calculated one from the Alexandria database"}, "values": {"filled_shells": {"Ba 5p": {"electrons_per_atom": 6.0, "centre_eV": -13.36, "lower_mark_eV": -13.5, "upper_mark_eV": -12.4}, "Ag 4d": {"electrons_per_atom": 9.8, "centre_eV": -5.08, "lower_mark_eV": -5.8, "upper_mark_eV": -4.2}, "Zn 3d": {"electrons_per_atom": 10.0, "centre_eV": -7.29, "lower_mark_eV": -7.6, "upper_mark_eV": -7.0}, "Ga 4s": {"electrons_per_atom": 1.6, "centre_eV": -5.92, "lower_mark_eV": -8.3, "upper_mark_eV": -2.1}, "Ga 4p": {"electrons_per_atom": 2.9, "centre_eV": -2.17, "lower_mark_eV": -6.9, "upper_mark_eV": -0.3}}, "states_at_the_fermi_level_per_eV_per_atom": 0.5, "mean_states_per_eV_per_atom_in_ranges_from_the_fermi_level": {"−1.5 to 0 eV": 0.5, "−0.3 to 0 eV": 0.56, "0 to 0.3 eV": 0.45, "0 to 1.5 eV": 0.33}, "shares_at_the_fermi_level_percent": {"Ga 4p": 54, "Ba 5d": 28, "Ga 4s": 4, "Ag 4d": 2, "Zn 3d": 1, "the rest": 11}, "states_at_the_fermi_level_per_eV_per_atom_of_its_element": {"Ba 5d": 0.69, "Ag 4d": 0.09, "Zn 3d": 0.014, "Ga 4s": 0.055, "Ga 4p": 0.67}}, "ground_state": {"method": "r²SCAN", "program": "our DFT code", "energy_above_hull_meV_per_atom": 50, "magnetic_order": "none"}, "notes_on_the_results": {"notes": ["Within 1.5 eV of the Fermi level the density of states, per eV and atom and averaged over about 0.1 eV, is highest (0.62) at −0.75 eV. It stays above half of that from −1.83 to +0.78 eV, which reaches beyond those 1.5 eV. Within 1.5 eV of the Fermi level it is lowest (0.18) at +1.35 eV."]}, "run_times": {"this_property": ["Our DFT code, r²SCAN single point with density of states, 2 runs (10 atoms, 256 k-points, 1,350-point k-mesh for the density of states): 32 to 33 s each on 16 vCPUs (AMD EPYC).", "Of these, the runs added for the analysis of the shells (methods run: r²SCAN) used 8.8 vCPU-minutes.", "Of these, the runs added for the analysis of the Fermi level (methods run: r²SCAN) used 8.5 vCPU-minutes.", "A calculation may also rest on runs that weren't added for it."]}}